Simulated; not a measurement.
{"formula": "MgHfIrZn", "space_group": "F-43m", "property": "relaxed structure and formation energy", "method": {"name": "r²SCAN", "program": "dft", "known_error": "On alloys and other crystals with few anions or none in our tests, it missed measured formation enthalpies by 0.05 eV per atom and volumes by 1.5% on average. Its competing phases and elements may have used any of our builds. Put on one zero, their energies agreed within 0.13 meV per atom in nine of ten, but about one magnetic run in fifty ended in another state."}, "notes": ["A learned potential took the relaxation's first steps, and DFT finished it. No distortion of lower symmetry was looked for, except any that an order of spins or orbitals brings, so the crystal may be unstable against one.", "The values with spin–orbit coupling rest on a further run, with no atom moved. All the others leave it out.", "The hull is built from a list of measured and predicted phases of these elements, in the same method. Most of those were relaxed by a learned potential and then loosely by DFT, which in a few left the potential's cell as it was.", "In our tests the cohesive energies of 22 transition metals missed by 0.4 eV per atom on average, and a compound carries its elements' errors in proportion.", "The states at the Fermi level are averaged over about 0.1 eV.", "Our list of phases has no other structure of this formula, so none was compared."], "values": {"formation_energy_eV_per_atom": -0.542, "energy_above_hull_meV_per_atom": 76, "cohesive_energy_eV_per_atom": 4.71, "band_gap_eV": 0.0, "states_at_fermi_level_per_eV_per_atom": 0.51, "unenhanced_sommerfeld_coefficient_mJ_per_K2_per_mol_of_atoms": 1.21, "density_g_per_cm3": 11.58, "volume_Å3_per_atom": 16.5, "magnetic_order": "none", "formation_energy_with_spin_orbit_eV_per_atom": -0.54, "band_gap_with_spin_orbit_eV": 0.0, "states_at_fermi_level_with_spin_orbit_per_eV_per_atom": 0.52, "dimensions_of_bonding": 3, "is_polar": false, "nearest_neighbours_Å": {"Hf–Ir": 2.78, "Mg–Ir": 2.78, "Mg–Zn": 2.78}, "neighbours": {"Mg": "4 Ir at 2.78 Å, 4 Zn at 2.78 Å and 6 Hf at 3.21 Å", "Hf": "4 Ir at 2.78 Å, 4 Zn at 2.78 Å and 6 Mg at 3.21 Å", "Ir": "4 Mg at 2.78 Å, 4 Hf at 2.78 Å and 6 Zn at 3.21 Å", "Zn": "4 Mg at 2.78 Å, 4 Hf at 2.78 Å and 6 Ir at 3.21 Å"}, "lowest_mixture_of_other_formulas": [{"formula": "HfIrZn", "space_group": "Cmcm", "share_of_atoms": 0.75, "formation_energy_eV_per_atom": -0.824, "structure_is_from": "OQMD"}, {"formula": "Mg", "share_of_atoms": 0.25}], "energy_above_that_mixture_meV_per_atom": 76}, "structure": {"cell": {"a": 6.415}, "sites": [["Mg", "4a", 0, 0, 0], ["Hf", "4b", 0.5, 0.5, 0.5], ["Ir", "4c", 0.25, 0.25, 0.25], ["Zn", "4d", 0.75, 0.75, 0.75]], "relaxed_in": "r²SCAN", "before_relaxation": {"source": "a calculated one from the Alexandria database", "space_group": "F-43m", "cell": {"a": 6.463}, "sites": [["Mg", "4a", 0, 0, 0], ["Hf", "4b", 0.5, 0.5, 0.5], ["Ir", "4c", 0.25, 0.25, 0.25], ["Zn", "4d", 0.75, 0.75, 0.75]]}}, "notes_on_the_results": {"notes": ["The formation energy is relative to hcp Mg, hcp Hf, fcc Ir and hcp Zn.", "No lower state came from starting with parallel or opposed spins."]}, "run_times": {"relaxation_and_ground_state": ["The learned potential PET-MAD, first guess at the structure, which DFT may not use (4 atoms): 9 s on 4 vCPUs (Intel Xeon).", "r²SCAN single point, 7 runs: from 5 s (4 atoms, 8×8×8 k-mesh, light settings) to 37 s (8 atoms, 256 k-points, spin-polarised, light settings) on 4 vCPUs, summing to 93 s.", "r²SCAN relaxation, 2 runs (4 atoms, 4 steps): 5 s (8×8×8 k-mesh) and 19 s (15×15×15 k-mesh) on 4 vCPUs (AMD EPYC).", "r²SCAN single point with band energies (4 atoms, 9×9×9 k-mesh, bands at 132 k-points): 7 s on 4 vCPUs (AMD EPYC).", "r²SCAN single point with density of states (4 atoms, 13×13×13 k-mesh): 12 s on 4 vCPUs (AMD EPYC).", "r²SCAN+SOC single point with density of states (4 atoms, 13×13×13 k-mesh): 12 s on 16 vCPUs (AMD EPYC).", "Together these used 13 vCPU-minutes."]}}